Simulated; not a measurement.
{"formula": "CaY2Zn9", "space_group": "R-3m", "property": "orbital make-up of the electronic states", "method": {"name": "r²SCAN, with Löwdin's projections of the states", "program": "our DFT code", "known_error": "In our tests on 61 crystals, our DFT code and VASP agreed within 0.05 eV on a centre and 1 point on a share nine times in ten, but another choice of orbitals often changes a share by 10 to 60% of itself, and typically moves a centre by 0.1 eV, or by 0.3 for an early metal's d and 0.7 for a metal's p."}, "notes": ["Our DFT code projects the states on free atoms' orbitals, made orthogonal by Löwdin's method, and our own script averages over energy, so counts and shares are approximate.", "A shell's centre is the mean energy of the middle 80% of its filled states, over all its element's atoms, and its marks are the means around their 10% and 90% points. Its count includes its share of the bonds, so a formally empty shell has one too.", "In our tests against measurement (in arXiv:1505.05245 and arXiv:2007.11150), r²SCAN put the d states of Zn and Cd 1.6 to 3.2 eV too high.", "Energies are from the Fermi level, and states are counted down to −17 eV. A shell may have gaps between its marks, so its centre is a mean and needn't be a level. Weight in a distant band can pull a mark far out, and the centre too.", "Densities of states are of both spins, and are converged to about 5%, except beside narrow peaks and in dips. Those at the Fermi level are averaged over about 0.1 eV, so beside a steep edge they take in its tail.", "The empty d shell of Ca is projected on for the shares, and not for the counts.", "The d shells of Ca and Y are wide enough to take in part of the neighbours' states, so their weight in the filled states and at the Fermi level can be too high."], "caution": "Some of these results are doubtful; see the notes after them.", "structure": {"cell": {"a": 5.419, "c": 25.479}, "sites": [["Ca", "3a", 0, 0, 0], ["Y", "6c", 0, 0, 0.1421], ["Zn", "3b", 0, 0, 0.5], ["Zn", "6c", 0, 0, 0.335], ["Zn", "18h", 0.1638, 0.8362, 0.2508]], "relaxed_in": "r²SCAN", "starting_structure": "a calculated one from the Alexandria database"}, "values": {"filled_shells": {"Y 4d": {"electrons_per_atom": 2.7, "centre_eV": -1.85, "lower_mark_eV": -5.9, "upper_mark_eV": -0.2}, "Zn 3d": {"electrons_per_atom": 10.0, "centre_eV": -7.45, "lower_mark_eV": -8.0, "upper_mark_eV": -7.0}}, "states_at_the_fermi_level_per_eV_per_atom": 0.5, "mean_states_per_eV_per_atom_in_ranges_from_the_fermi_level": {"−1.5 to 0 eV": 0.46, "−0.3 to 0 eV": 0.5, "0 to 0.3 eV": 0.51, "0 to 1.5 eV": 0.42}, "shares_at_the_fermi_level_percent": {"Y 4d": 43, "Ca 3d": 10, "Zn 3d": 2, "the rest": 45}, "states_at_the_fermi_level_per_eV_per_atom_of_its_element": {"Ca 3d": 0.58, "Y 4d": 1.3, "Zn 3d": 0.011}}, "ground_state": {"method": "r²SCAN", "program": "our DFT code", "energy_above_hull_meV_per_atom": 38, "magnetic_order": "none"}, "notes_on_the_results": {"notes": ["Within 1.5 eV of the Fermi level the density of states, per eV and atom and averaged over about 0.1 eV, is highest (0.60) at −0.95 eV. It stays above half of that from −1.88 to +1.13 eV, which reaches beyond those 1.5 eV. Within 1.5 eV of the Fermi level it is lowest (0.25) at +1.25 eV.", "The rest of the states lies in shells that aren't named, such as most elements' outer s, or in no orbital, as between the atoms. At the Fermi level it is so large that the named shells are a poor description. Most metals' empty p shells aren't projected on, so their neighbours' counts and shares take in part of that weight."]}, "run_times": {"this_property": ["Our DFT code, r²SCAN single point with density of states, 2 runs (12 atoms, 8×8×8 k-mesh, 14×14×14 k-mesh for the density of states): 32 to 37 s each on 16 vCPUs (AMD EPYC).", "Of these, the runs added for the analysis of the shells (methods run: r²SCAN) used 8.5 vCPU-minutes.", "Of these, the runs added for the analysis of the Fermi level (methods run: r²SCAN) used 9.9 vCPU-minutes.", "A calculation may also rest on runs that weren't added for it."]}}